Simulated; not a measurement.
{"formula": "BaPdSb3", "space_group": "Cmcm", "property": "optical response and colour of a metal", "method": {"name": "r²SCAN+rVV10", "program": "dft", "known_error": "In our tests on 21 metals, its reflectance near 633 nm missed the measured one by 4 percentage points in the median, but by 19 to 28 in copper, TiN and AuAl₂, and in an earlier test by 38 in VN."}, "notes": ["The spectrum is that of independent particles, without local fields or spin–orbit coupling. The free electrons' damping isn't calculated, but taken as 0.1 eV. The transitions between bands are smeared by 0.1 eV, and their lifetimes, which would smooth peaks and dips, are left out.", "A reflectance is a flat surface's at normal incidence, and the colour is that of its mirror reflection in daylight. They and ε are means over polarisations. The film is free-standing and has that mean ε, and the sunlight is AM1.5G. The sphere is far smaller than the wavelength, and a value for a range is a mean over photon energy.", "The lowest plasmon is taken as the first energy at which ε₁ rises through zero with an ε₂ under 2, or under 5 if that zero is sharp. The strongest peak of energy loss can lie far higher. Over 8 eV ε₁ often grazes zero, so the plasmon can be many eV wide, and another zero could have counted. Its energy hasn't been tested against measurement."], "values": {"unscreened_plasma_energy_of_free_electrons_eV": 4.45, "least_unscreened_plasma_energy_over_polarisations_eV": 1.78, "polarisation_of_plasmon_and_onset": "along c", "lowest_plasmon_eV": 12.71, "interband_onset_eV": null, "reflectance_percent": {"450 nm": 51, "550 nm": 53, "633 nm": 55, "650 nm": 56}, "permittivity_at_633_nm": {"ε1": -0.73, "ε2": 14}, "interband_ε2": {"0.5 eV": 70, "0.75 eV": 46, "1 eV": 25, "1.25 eV": 18, "1.5 eV": 15, "2 eV": 14, "3 eV": 12, "5 eV": 7.1}, "plasmonic_quality_−ε1/ε2_at_633_nm": 0.05, "colour_CIELAB": {"L*": 78, "a*": 1, "b*": 2, "C*": 2}, "sunlight_absorbed_by_an_opaque_piece_percent": 41, "daylight_through_a_10_nm_film_percent": 31, "width_of_hyperbolic_range_eV": 0.69, "absorption_of_a_small_sphere_in_water_um2_per_um3": {"400 to 700 nm": 17, "700 to 1350 nm": 4.4}, "mean_interband_ε2_from_800_to_2500_nm": 33}, "structure": {"cell": {"a": 7.613, "b": 10.183, "c": 7.234}, "sites": [["Ba", "4c", 0, 0.2363, 0.25], ["Pd", "4c", 0, 0.6128, 0.25], ["Sb", "4c", 0, 0.8782, 0.25], ["Sb", "8e", 0.2826, 0, 0]], "relaxed_in": "r²SCAN+rVV10", "starting_structure": "a calculated one from the Alexandria database"}, "ground_state": {"method": "r²SCAN+rVV10", "program": "dft", "energy_above_hull_meV_per_atom": 62, "magnetic_order": "none"}, "notes_on_the_results": {"notes": ["The free electrons' plasma energy is 4.45 eV (5.0 along a, 1.8 along b and 5.6 along c). The plasmon is given for light polarised along c, where the crystal conducts best. With the transitions between bands, the lowest plasmon lies at 12.71 eV, where that polarisation's ε₁ rises through zero and ε₂, with the free electrons' part, is 0.87.", "For light polarised along c, the ε₂ of the transitions between bands is already over 1 at 0.3 eV, the lowest energy that is looked at, so no onset is given. A clear window, in which it stays under 1 just above the plasmon, is looked for only where the plasmon lies under 5 eV.", "At 633 nm, by axis, ε is −10 + 17i along a, 13 + 14i along b and −5.4 + 12i along c. Depending on the polarisation, it reflects 65% along a, 43% along b and 57% along c, a contrast of 23 points by the unrounded values.", "The absorption of a small sphere of it in water has no strong, clear peak between 0.5 and 5 eV, but rises to 76 μm² per μm³ by 5 eV. The sphere's plasmon needs ε₁ near −3.5 and a small ε₂.", "From 0.87 eV to 1.56 eV the crystal is hyperbolic: ε₁ is negative for one polarisation and positive for another, and in both larger in size than ε₂. The loss matters least at 1.12 eV, where ε is −30 + 35i along a, 12 + 9.9i along b and −35 + 20i along c. Its lower end is set by the positive ε₁, and just beyond it ε is 10 + 10i along b. Its upper end is set by the negative ε₁, and just beyond it ε is −14 + 14i along c."]}, "run_times": {"this_property": ["r²SCAN+rVV10 single point with independent-particle optics (10 atoms, 192 k-points, 96-point k-mesh for the optics, 171 bands, k·p interpolation between the k-points): 2.0 min on 4 vCPUs (AMD EPYC)."]}}